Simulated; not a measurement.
{"step": "SiH2CH3* → SiHCH3* + H*", "face": "δ-Ni₂Si(100)", "about": "Part of a network of reactions for the thermal atomic layer deposition of Ni2Si on itself. The slab was cut from the crystal at rev-vdW-DF2's lattice (a = 5.016, b = 3.715, c = 7.040 Å), and is 6.9 Å thick, with its lowest 44% of atoms held and Ni outermost. In rev-vdW-DF2 it had the lowest surface energy, by only 1 to 3%, of 57 endings of 9 low-index faces that aren't polar, each in its smallest cell, at chemical potentials midway between those of the film's equilibria with its two neighbouring solids. In rev-vdW-DF2's tests of this slab with Cl, CO and an adatom, a finer k-mesh than the energies' moved an energy of adsorption by up to 0.007 eV (0.5%), a wider cell (where the site was the same) by 0.009 eV (0.7%), and more held layers by 0.07 eV (5.0%), where the percentages are of those energies' mean size. The film is taken to be this form of the crystal, though it may grow in another, or be amorphous.", "method": "Plane-wave PAW DFT in our DFT code. rev-vdW-DF2 made the structures and vibrations, from starts that learned potentials proposed, and r²SCAN+rVV10, optB88-vdW and RPBE are single points on those structures. optB88-vdW is close kin to rev-vdW-DF2, so their agreement shows little, and RPBE has no dispersion, so it binds large fragments too weakly. A star marks what is adsorbed. Each fragment is alone in its cell on a clean face, where a film that grows is crowded and rough. Energies are electronic, with no zero-point energy unless they say so. The slab is Ni48Si24, with its lowest 32 atoms held, in a cell of 1.05 nm² by 22.5 Å, with a dipole correction. Its k-mesh is 2×2 shifted for structures and 3×3 for energies, which are extrapolated from a Gaussian smearing of 0.2 eV. Each energy had a search for lower electronic states. rev-vdW-DF2's also tested for a magnet, and the other methods have spin only where it found one. Wavenumbers are with the slab held still, so by the reduced mass the stretch of a bond to one of its atoms is too low, by up to about half where that atom is much the lighter. Reactants and products are each at their lowest found, and apart, from runs that aren't among those timed here. Atoms count as bonded within 1.22 times the sum of their covalent radii plus 0.1 Å, and hollows of different stacking aren't told apart.", "search": "The learned potential PET-MAD began 18 scans and 40 guesses with the bonds half made, and refined the lowest, which it also tried at 24 other places. Another learned potential climbed from 32 copies of the lowest tops. DFT tried 2 of the lowest paths, and a lower one may exist. Moves between sites and conformers are taken to be faster than the step. One calculator jumped between all these structures, which is the likely cause of any warning on its trajectory's energy.", "known_errors": ["Against 15 barriers of small molecules on Ru, Rh, Ir and NiAl, derived from measurements (three are those of functionals that match molecular beams, one of them RPBE), the mean absolute error was 0.41 eV (46% of the mean size) in rev-vdW-DF2, 0.50 (55%) in r²SCAN+rVV10, 0.35 (39%) in optB88-vdW and 0.16 (18%) in RPBE. On average rev-vdW-DF2 put the 7 from the gas 0.56 eV (77%) too low, the 5 splittings on the surface 0.29 eV (31%) too low and the 3 recombinations 0.28 eV (22%) too high. In rev-vdW-DF2, 29 differences between them of over 0.2 eV (0.87 on average) were 58% off, and 86% had the right sign. So rev-vdW-DF2 missed our pass mark (0.2 eV and 25%, with differences under 50% off and 85% right in sign). RPBE met it. Trends between faces are barely tested. No measured case had a halogen, a precursor or a large ligand, or was on Mo or a silicide.", "A random 162 steps were searched again on PET-MAD alone, about three times as hard and from another seed. In rev-vdW-DF2 its top was over 0.1 eV lower (about 14% of a typical barrier) in 24, and that much higher in 11. Only 10 of the lower ones were converged saddles that lead to the products, and those were at most 0.5 eV lower.", "As a test of the program alone, VASP made r²SCAN+rVV10 single points on the same structures for 1099 steps of smaller fragments without spin. Its barriers differed from our DFT code's by a mean 0.004 eV (0.6% of their mean size), and by at most 0.03."], "outcome": "The top is a saddle that was converged on DFT's forces, with a negative curvature along its mode. DFT relaxations from its two sides gave the structures before and after it. Those could stop at 0.05 eV/Å, so either may be a shelf and no true minimum.", "top_above_the_reactants_eV": {"rev-vdW-DF2": 0.35, "r²SCAN+rVV10": 0.39, "optB88-vdW": 0.38, "RPBE": 0.33, "range": "0.06 eV, 17% of their mean size (0.04 eV without RPBE)"}, "reaction_energy_eV": {"rev-vdW-DF2": 0.37, "r²SCAN+rVV10": 0.42, "optB88-vdW": 0.39, "RPBE": 0.34, "range": "0.08 eV, 21% of their mean size (0.05 eV without RPBE)", "signs": "agree"}, "rates": {"about": "By transition-state theory, at kT/h over the highest in free energy of the top and the two sides, with no tunnelling, diffusion or count of equivalent paths. Where two fragments meet, a constant is per site, and is to be multiplied by both coverages. The adsorbate's atoms vibrate harmonically on a rigid slab, with imaginary modes and those under 50 cm⁻¹ raised to that, which understates the entropy of what is loosely bound.", "°C": [200, 300, 400], "forward": {"rev-vdW-DF2_zero_point_change_to_the_top_eV": -0.07, "rev-vdW-DF2_prefactor_over_the_top_at_300_°C_per_s": "9.1e+12", "log10_rate_constant_per_s": {"rev-vdW-DF2": [9.8, 10.5, 11.0], "r²SCAN+rVV10": [9.3, 10.1, 10.6], "optB88-vdW": [9.5, 10.3, 10.7], "RPBE": [10.1, 10.7, 11.1], "range": [0.8, 0.6, 0.5], "range_without_RPBE": [0.5, 0.4, 0.4]}}, "backward": {"rev-vdW-DF2_zero_point_change_to_the_top_eV": -0.02, "rev-vdW-DF2_prefactor_over_the_top_at_300_°C_per_s": "5.3e+12", "log10_rate_constant_per_s": {"rev-vdW-DF2": [13.0, 13.1, 13.1], "r²SCAN+rVV10": [13.0, 13.1, 13.1], "optB88-vdW": [13.0, 13.1, 13.0], "RPBE": [13.0, 13.0, 13.0], "range": [0.0, 0.1, 0.1], "range_without_RPBE": [0.0, 0.0, 0.1]}}}, "in_rev-vdW-DF2": {"apart": {"SiH2CH3*": "Si to 3 Ni; H to 1 Ni (×2)", "SiHCH3*": "Si to 3 Ni and 1 Si; H to 1 Ni", "H*": "H to 2 Ni"}, "along_the_path": {"before": {"eV_against_the_top_on_the_structures_mesh": -0.33, "parting_Si5–H6_Å": 1.67, "bonded": "Si to 3 Ni; H to 1 Ni (×2)"}, "top": {"eV_against_the_top_on_the_structures_mesh": 0.0, "parting_Si5–H6_Å": 2.38, "bonded": "Si to 3 Ni; H to 1 Ni (×2)"}, "after": {"eV_against_the_top_on_the_structures_mesh": -0.08, "parting_Si5–H6_Å": 2.86, "bonded": "Si to 3 Ni and 1 Si; H to 2 Ni; H to 1 Ni"}}, "at_the_top": {"bonds_to_the_slab_Å": {"Si5–Ni(s)": [2.21, 2.25, 2.46], "H6–Ni(s)": [1.53], "H7–Ni(s)": [1.62]}, "own_bonds_Å": {"C1–H2": 1.1, "C1–H3": 1.1, "C1–H4": 1.1, "C1–Si5": 1.88, "Si5–H7": 1.68}, "bader_charge_e": 0.23, "bader_charges_e": {"C1": -0.73, "H2": 0.04, "H3": 0.03, "H4": 0.03, "Si5": 1.54, "H6": -0.18, "H7": -0.5}, "work_function_eV": {"clean": 4.95, "with_it": 4.65}, "d_band_centre_of_the_bonded_atoms_when_clean_eV": -1.52, "largest_move_of_a_slab_atom_Å": 0.43, "wavenumbers_cm-1": "521i 82 102 128 187 240 294 402 536 687 726 764 1113 1222 1388 1395 1504 1713 2936 3011 3034", "structure_Å": "C1 0.00 0.00 2.50; H2 -0.94 -0.44 2.13; H3 0.63 -0.79 2.93; H4 -0.26 0.72 3.29; Si5 0.87 0.89 1.10; H6 1.09 3.25 1.14; H7 2.49 0.81 1.54; Ni(s) 0.70 0.72 -1.35; Ni(s) 2.74 0.23 0.04; Ni(s) 0.15 2.70 0.06"}}, "run_times": ["a search for a fragment's poses with the learned potential PET-MAD (79 atoms): 317 s on 16 vCPUs (Intel Xeon).", "a search for a step's saddles with the learned potential PET-MAD (79 atoms): 858 s on 16 vCPUs (Intel Xeon).", "rev-vdW-DF2 search for a saddle and its ends in our DFT code, with the learned potential PET-MAD choosing the steps (79 atoms): 338 s on 16 vCPUs (AMD EPYC).", "rev-vdW-DF2 relaxation of a slab in our DFT code (72 atoms): 23 s on 16 vCPUs (AMD EPYC).", "rev-vdW-DF2 single point on a slab in our DFT code, with a search for lower electronic states, 3 runs (72 to 79 atoms): 21 to 385 s each on 16 vCPUs (AMD EPYC).", "r²SCAN+rVV10 single point on a slab in our DFT code, with a search for lower electronic states, 2 runs (72 to 79 atoms): 89 to 394 s each on 16 vCPUs (AMD EPYC, Intel Xeon).", "optB88-vdW single point on a slab in our DFT code, with a search for lower electronic states, 2 runs (72 to 79 atoms): 32 to 124 s each on 16 vCPUs (AMD EPYC, Intel Xeon).", "RPBE single point on a slab in our DFT code, with a search for lower electronic states, 2 runs (72 to 79 atoms): 26 to 30 s each on 16 vCPUs (AMD EPYC).", "searches for saddles and their ends with a learned potential, and not DFT (79 atoms): 21 s on one shared H100.", "rev-vdW-DF2 force constants of an adsorbate by finite differences in our DFT code, 2 runs (79 atoms): 220 to 338 s each on 16 vCPUs (AMD EPYC)."]}